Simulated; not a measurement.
{"formula": "SrAg2SiS4", "space_group": "I222", "property": "electronic permittivity and Born charges", "method": {"name": "HSE06 perturbation theory, with the ions held, on the structure from r²SCAN", "program": "dft", "known_error": "In our tests of HSE06 on 19 crystals without moments, the electronic permittivity was typically 2% from the measured one, and at worst 35% too low."}, "notes": ["The indices and the reflectance, at normal incidence, hold well below the gap and above the vibrations, and the polarisability is by Clausius and Mossotti's relation. A single permittivity is a mean over directions, and the single index and the reflectance follow from the mean electronic permittivity. The principal indices are listed lowest first, and the birefringence is their spread.", "Tensors have x along a and y in the plane of a and b, and a Born tensor is that of the atom at its site's listed position, with a row for each direction of the field.", "The structure's stability wasn't tested in HSE06.", "The remaining notes are on the crystal's structure and ground state.", "r²SCAN puts Cu's and Ag's filled d levels too high, so such a compound's gap is typically 0.6 to 1.1 eV too narrow, and can close."], "caution": "Some of these results are doubtful; see the notes after them.", "values": {"electronic_permittivity": 5.42, "refractive_index": 2.33, "principal_refractive_indices": [2.217, 2.351, 2.409], "birefringence": 0.192, "reflectance_below_the_gap": 0.159, "electronic_polarisability_Å3_per_formula_unit": 25.0, "electronic_permittivity_tensor": [[5.8, 0, 0], [0, 5.53, 0], [0, 0, 4.92]], "born_charges_e": [{"site": "Ag", "mean": 1.09, "tensor": [[1.31, -0.08, 0], [-0.2, 1.32, 0], [0, 0, 0.65]]}, {"site": "Sr", "mean": 2.71, "tensor": [[2.42, 0, 0], [0, 2.73, 0], [0, 0, 2.98]]}, {"site": "Si", "mean": 2.84, "tensor": [[2.96, 0, 0], [0, 2.55, 0], [0, 0, 3.01]]}, {"site": "S", "mean": -1.93, "tensor": [[-2.0, 0.55, 0.19], [0.39, -1.98, -0.37], [0.13, -0.4, -1.82]]}]}, "structure": {"cell": {"a": 6.747, "b": 6.841, "c": 7.626}, "sites": [["Ag", "4i", 0, 0, 0.2966], ["Sr", "2b", 0.5, 0, 0], ["Si", "2d", 0, 0.5, 0], ["S", "8k", 0.1827, 0.3164, 0.8422]], "relaxed_in": "r²SCAN", "starting_structure": "a calculated one, made by putting other elements into a structure from the Materials Project or the Crystallography Open Database and relaxing it with the learned potential PET-OMat"}, "ground_state": {"method": "r²SCAN", "program": "dft", "energy_above_hull_meV_per_atom": 0, "magnetic_order": "none"}, "notes_on_the_results": {"notes": ["Where the gap without exact exchange is narrow or closed, as it is here, HSE06's electronic permittivity can be far off."]}, "run_times": {"this_property": ["HSE06 single point (8 atoms, 3×3×3 k-mesh): 10 s on 16 vCPUs (AMD EPYC).", "HSE06 DFPT permittivity and Born charges with their ground state (8 atoms, 3×3×3 k-mesh, further k-points of its own for the field's response): 1.7 min on 16 vCPUs (Intel Xeon).", "Together these used 30 vCPU-minutes."]}}